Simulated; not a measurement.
{"title": "HBr splitting its H–Br bond, from starts over Ti and NH, on bare TiN(100) (after 1 HBr)", "sort": "an anion's further protonation", "process": "chemical etching, by neutral molecules or atoms in a vacuum, with no ions, light or solvent", "equation": "*NH + HBr(g) → Br (on 1 Ti) + *NH–H", "notation": "A star marks an atom that is bound to the rest of the solid, a dot a dangling bond, and (g) one molecule or atom in the gas. A cation is written with every halogen that touches it, shared ones included, and without its other anions, so that isn't its valence.", "surface": "bare TiN(100). The surface had already been through *Ti + *N + HBr(g) → *Ti–Br + *N–H. Each earlier step gave the lowest such product that a search found, whatever its barrier.", "molecules": ["HBr, hydrogen bromide"], "series": [{"series": "A molecule parts over two of the surface's atoms (the etchant: HBr; the proton's relay: none; the earlier steps: 1 × HBr on one anion; the atoms to which its halves are drawn: a cation and NH)", "what_changes": "the surface and its site", "here": "bare TiN(100); Ti and NH"}, {"series": "A molecule parts over two of the surface's atoms (the etchant: HX; the proton's relay: none; the surface: bare TiN(100); the earlier steps: 1 × HX on one N; the atoms to which its halves are drawn: Ti and NH)", "what_changes": "the halogen X", "here": "Br"}], "method": {"slab": "The slab was cut from the bulk crystal, with 4 atomic layers. The lowest 2 are held at the bulk's places. For this record DFT relaxed all but the 52 held atoms of the slab's 106 (Ti₅₂N₅₂HBr), in a periodic cell of 10.77 by 10.77 Å at 90° (1.16 nm²) that is 25 Å high.", "dft": "Plane-wave PAW DFT, with a cutoff of 510 eV (around which the plane waves fade out), a 3×3 mesh of k-points centred on Γ, Gaussian smearing of 0.2 eV and a dipole correction. Each gas is one molecule in a box, at the same cutoff. Structures were converged on r²SCAN+rVV10's own forces, to 0.03 eV/Å unless a doubt says otherwise, by our optimiser, in which a learned potential only chooses the next point. Each energy is then a single point with a search for lower electronic states, magnetic ones included. The values in rev-vdW-DF2 and RPBE are such single points on r²SCAN+rVV10's structures, and not those methods' own minima or saddles. RPBE has no dispersion term, so can put a state that dispersion binds, as it does a large adsorbed molecule, far too high.", "search": "Paths were searched with the potential PET-MAD (PET-MAD-S 1.6, learned from r²SCAN without spin), with D3(BJ) added. From 5 choices of reacting atoms it relaxed 100 poses with the bonds half made, tried to climb from 6 of them to saddles, and drove the bonds from 10 other starts, and found 3 paths, repeats included. 2 of the lowest paths were then tried in DFT. The record gives one that runs downhill from the gas if there is one, and otherwise the lowest, preferring those without side reactions. Each saddle has a negative curvature in DFT, and was followed down on both sides. A lower path, or another reaction altogether, may exist. Any barrier between the gas and the path's start wasn't searched for in DFT. Beside those counts, a second search from 25 new starts, with another learned potential, offered DFT one further path. The path that is given came from it. DFT also relaxed an adsorbed form that was built from a like step's. That gave the adsorbed complex.", "zero_point_terms": "They are harmonic, from the vibrations of 14 atoms at and around the reacting bonds, with all the others held.", "warnings": "The optimiser's points go through the program's interface for dynamics, which can warn of a trajectory's energy whenever the search jumps to an unrelated structure. A real change of electronic state at a given structure shows against its single point, and is then listed as a doubt."}, "known_errors": ["This sort of step hasn't been checked against measurements. Where 17 saddles from the same search were set against experiments, mostly for small molecules on silicon and metals, r²SCAN+rVV10's energy from the gas was off by 0.38 eV on average (70% of their mean size), and too low in 16. In a related check of 14 measured bonds of H, O, Cl and I atoms to metals, r²SCAN+rVV10 overbound by a mean 12% (28% in the four with a halogen), where RPBE erred by 5%.", "In a random 44 steps with a whole barrier, a harder search from another seed moved that by a mean 0.04 eV (3%), and lowered no highest saddle by over 0.05 eV, but in two it found only a barrier 0.3 or 0.5 eV (5 or 48%) higher. Of eight with a partial or stray path, it lowered one by 1.05 eV (75% of those barriers' mean). Of 11 with no barrier, it gave a saddle in one. ", "Energies are electronic ones, extrapolated to no smearing, with no zero-point, thermal or entropy terms and no spin–orbit coupling. They hold for this slab and coverage, and the slab's size wasn't varied for this case.", "A surface that earlier steps prepared may not be in its lowest form. ", "In tests on other adsorbates, a slab of six layers bound them less strongly than this one, by a mean 0.09 eV in r²SCAN+rVV10 (1 to 11%)."], "reacting_bonds": {"mechanism_searched": "The molecule's Br is drawn towards Ti, but may end elsewhere. Its H goes to NH.", "site_and_mechanism": "over two bonded atoms", "bonds_to_form": ["N92–H108"], "bonds_to_break": ["Br107–H108"], "pairs_that_the_search_drew_together": ["Ti80–Br107"], "bonds_free_to_break_or_stay": ["Ti80–N92"]}, "outcome": "One saddle was found on the path. In the adsorbed complex H108 is shared between the acid's own Br107 and the surface's Br105, at 1.70 and 1.69 Å, and Br107 is also bonded to Ti84. That counts as adsorption, by a strong hydrogen bond. The lowest product found is another form of Br (on 1 Ti) + *NH–H.", "values": [{"quantity": "barrier", "definition": "The energy of the saddle less that of the adsorbed complex. The path itself starts 0.22 eV above the latter, and no barrier between those two was calculated.", "eV": {"r²SCAN+rVV10": 0.78, "rev-vdW-DF2": 0.77, "RPBE": 0.74}, "agreement": "The slab's 2 methods with dispersion span 0.01 eV, or 1% of r²SCAN+rVV10's value.", "zero_point_term_to_add_eV": {"r²SCAN+rVV10": 0.0}}, {"quantity": "saddle's energy from the gas", "definition": "The energy of the saddle less that of the reactants apart. It's negative where the saddle lies below the gas's level.", "eV": {"r²SCAN+rVV10": -0.18, "rev-vdW-DF2": -0.09, "RPBE": 0.4}, "agreement": "The slab's 2 methods with dispersion agree on the sign, and span 0.09 eV, or 50% of r²SCAN+rVV10's value. RPBE, without dispersion, has the opposite sign to r²SCAN+rVV10.", "zero_point_term_to_add_eV": {"r²SCAN+rVV10": 0.0}}, {"quantity": "reverse barrier", "definition": "The energy of the saddle less that of the path's end.", "eV": {"r²SCAN+rVV10": 0.49, "rev-vdW-DF2": 0.46, "RPBE": 0.62}, "agreement": "The slab's 2 methods with dispersion span 0.03 eV, or 6% of r²SCAN+rVV10's value.", "zero_point_term_to_add_eV": {"r²SCAN+rVV10": -0.14}}, {"quantity": "adsorption energy", "definition": "The energy of the adsorbed complex less that of the reactants apart. It's negative where the gas binds, before it reacts. Only places near the reacting sites were searched.", "eV": {"r²SCAN+rVV10": -0.96, "rev-vdW-DF2": -0.85, "RPBE": -0.34}, "agreement": "The slab's 2 methods with dispersion agree on the sign, and span 0.11 eV, or 11% of r²SCAN+rVV10's value. RPBE, without dispersion, has the same sign as r²SCAN+rVV10.", "zero_point_term_to_add_eV": {"r²SCAN+rVV10": 0.0}}, {"quantity": "reaction energy", "definition": "The energy of the path's end less that of the reactants apart. It's negative where the step releases energy. The product is the minimum in which this path ends, and may not be the lowest.", "eV": {"r²SCAN+rVV10": -0.67, "rev-vdW-DF2": -0.55, "RPBE": -0.22}, "agreement": "The slab's 2 methods with dispersion agree on the sign, and span 0.12 eV, or 18% of r²SCAN+rVV10's value. RPBE, without dispersion, has the same sign as r²SCAN+rVV10.", "zero_point_term_to_add_eV": {"r²SCAN+rVV10": 0.14}}, {"quantity": "reaction energy to the lowest product found", "definition": "The energy of the same bond's splitting, to the lowest product found, which another step's search on this surface had reached, and DFT relaxed again here. No path to that product was calculated. This case's series take this value. In it N92 is bonded to H106, H108, Ti80 and Ti84; Br107 is bonded to Ti83; H108 is bonded to N92. The lowest product also has Ti81–Br105 formed, and Ti58–N92, Ti79–N92, Ti83–N92 and Ti83–Br105 parted, which its energy includes.", "eV": {"r²SCAN+rVV10": -1.37, "rev-vdW-DF2": -1.15, "RPBE": -1.0}, "agreement": "The slab's 2 methods with dispersion agree on the sign, and span 0.22 eV, or 16% of r²SCAN+rVV10's value. RPBE, without dispersion, has the same sign as r²SCAN+rVV10."}], "rate_constants": {"about": "log₁₀ of rates in s⁻¹ over one saddle at one site, by harmonic transition-state theory. Each takes its method's energies, and r²SCAN+rVV10's quantum vibrations of the atoms that the zero-point terms cover, with those under 50 cm⁻¹ raised to that. The spread is that of the methods with dispersion. It isn't the whole error, since tunnelling, other paths, anharmonic motion and the other atoms' entropy are left out. None is given where a barrier is too low for the theory, or from a molecule that the method binds by under 3kT. They haven't been checked against measurements, and aren't rates of growth or etching.", "tables": [{"of": "From the gas over the saddle. It's for a free site and an ideal gas at 1 Torr, and holds while adsorbed molecules mostly desorb again. None is given where they would mostly fill the site.", "rates": [{"celsius": 250, "log10_per_second": {"r²SCAN+rVV10": 4.3, "rev-vdW-DF2": 3.4, "RPBE": -1.3}, "spread_in_decades": 0.9}, {"celsius": 600, "log10_per_second": {"r²SCAN+rVV10": 3.7, "rev-vdW-DF2": 3.2, "RPBE": 0.4}, "spread_in_decades": 0.5}]}, {"of": "From the adsorbed complex over the saddle. The molecule can desorb instead, so this doesn't rank gases by how readily they react.", "rates": [{"celsius": 25, "log10_per_second": {"r²SCAN+rVV10": -0.5, "rev-vdW-DF2": -0.2, "RPBE": 0.2}, "spread_in_decades": 0.3}, {"celsius": 250, "log10_per_second": {"r²SCAN+rVV10": 5.3, "rev-vdW-DF2": 5.5, "RPBE": 5.7}, "spread_in_decades": 0.2}, {"celsius": 600, "log10_per_second": {"r²SCAN+rVV10": 8.4, "rev-vdW-DF2": 8.5, "RPBE": 8.6}, "spread_in_decades": 0.1}]}, {"of": "Backwards from the path's end over the saddle.", "rates": [{"celsius": 25, "log10_per_second": {"r²SCAN+rVV10": 6.6, "rev-vdW-DF2": 7.1, "RPBE": 4.5}, "spread_in_decades": 0.5}, {"celsius": 250, "log10_per_second": {"r²SCAN+rVV10": 9.2, "rev-vdW-DF2": 9.5, "RPBE": 8.0}, "spread_in_decades": 0.3}, {"celsius": 600, "log10_per_second": {"r²SCAN+rVV10": 10.7, "rev-vdW-DF2": 10.9, "RPBE": 10.0}, "spread_in_decades": 0.2}]}]}, "states": {"about": "All of these are r²SCAN+rVV10's, unless a key names another method. An atom's number is its place in the cell, and a bonded neighbour is any atom within about 1.3 times the sum of the covalent radii, which at a saddle can be a mere contact. Energies count from the surface before the step, with any arriving gas far away. An imaginary wavenumber is from DFT's curvature along a direction that the optimiser's model gave, so its size is a lower limit. Stiff vibrations are the harmonic ones above 1300 cm⁻¹, of the atoms around the reacting bonds alone. Where a molecule has no bound empty level, its LUMO is a state of its box. A d band's centre is taken from 10 eV below the Fermi level to 5 eV above. The dipole is the whole cell's, and is positive where its positive end is on top.", "in_order": [{"state": "the surface before the step", "is": "a minimum", "lengths_Å": {"Ti80–N92": 2.17}, "stiff_vibrations_per_cm": [3145], "bonded_neighbours_Å": {"Ti80": "N67 1.99, N94 2.03, N93 2.11, N102 2.13, N92 2.17", "N92": "H106 1.04, Ti80 2.17, Ti79 2.22, Ti84 2.22, Ti58 2.25, Ti83 2.30"}, "bader_charges_e": {"Ti80": 1.84, "N92": -1.72}, "work_function_eV": 3.74, "d_band_centres_from_the_fermi_level_eV": {"Ti80": 0.59}, "dipole_e_Å": -0.76}, {"state": "the arriving gas", "is": "a molecule of HBr", "lengths_Å": {"Br107–H108": 1.42}, "stiff_vibrations_per_cm": [2637], "bonded_neighbours_Å": {"Br107": "H108 1.42", "H108": "Br107 1.42"}, "bader_charges_e": {"Br107": -0.13, "H108": 0.13}, "homo_lumo_gap_eV": {"r²SCAN+rVV10": 6.8}}, {"state": "the adsorbed complex", "is": "a minimum off the path, the lowest that was found with the gas whole or only sharing its H, which may lie at another site", "energy_eV": -0.96, "lengths_Å": {"Br107–H108": 1.7, "H108–Br105": 1.69, "Br107–Ti84": 2.76}, "stiff_vibrations_per_cm": [3330], "bonded_neighbours_Å": {"Ti84": "N97 2.02, N71 2.07, N96 2.12, N93 2.14, N92 2.26, Br107 2.76", "Br105": "H108 1.69, Ti83 2.76", "Br107": "H108 1.70, Ti84 2.76", "H108": "Br105 1.69, Br107 1.70"}, "bader_charges_e": {"Ti84": 1.86, "Br105": -0.52, "Br107": -0.52, "H108": 0.28, "sum over the atoms from the gas": -0.24}, "work_function_eV": 3.68, "dipole_e_Å": -0.73, "other_bonds_since_the_reactants": "Ti84–Br107 and Br105–H108 formed"}, {"state": "the path's start", "is": "a minimum", "energy_eV": -0.74, "lengths_Å": {"N92–H108": 2.88, "Br107–H108": 1.57, "Ti80–Br107": 2.93, "Ti80–N92": 2.19}}, {"state": "the saddle", "is": "a saddle", "energy_eV": -0.18, "lengths_Å": {"N92–H108": 1.58, "Br107–H108": 1.58, "Ti80–Br107": 2.82, "Ti80–N92": 2.21}, "angles_deg": {"Br107–H108–N92": 172, "Ti80–N92–H108": 65}, "imaginary_wavenumber_per_cm": 368, "stiff_vibrations_per_cm": [1488, 2865], "bonded_neighbours_Å": {"Ti80": "N94 2.00, N67 2.06, N93 2.12, N102 2.14, N92 2.21, H108 2.10, Br107 2.82", "N92": "H106 1.05, Ti80 2.21, Ti79 2.26, Ti84 2.26, Ti83 2.39, Ti58 2.44", "Br107": "H108 1.58, Ti80 2.82", "H108": "Br107 1.58, Ti80 2.10"}, "bader_charges_e": {"Ti80": 1.84, "N92": -1.66, "Br107": -0.39, "H108": 0.25, "sum over the atoms from the gas": -0.14}, "work_function_eV": 4.01, "dipole_e_Å": -0.95}, {"state": "the path's end", "is": "a minimum", "energy_eV": -0.67, "lengths_Å": {"N92–H108": 1.05, "Br107–H108": 2.2, "Ti80–Br107": 2.61, "Ti80–N92": 2.44}, "stiff_vibrations_per_cm": [1657, 2846, 2914], "bonded_neighbours_Å": {"Ti80": "N94 1.95, N93 2.12, N102 2.13, N67 2.15, N92 2.44, Br107 2.61", "N92": "H106 1.05, H108 1.05, Ti84 2.36, Ti79 2.36, Ti83 2.44, Ti80 2.44", "Br107": "Ti80 2.61", "H108": "N92 1.05"}, "bader_charges_e": {"Ti80": 1.85, "N92": -1.58, "Br107": -0.67, "H108": 0.39, "sum over the atoms from the gas": -0.28}, "work_function_eV": 4.47, "dipole_e_Å": -1.24, "other_bonds_since_the_reactants": "Ti58–N92 parted"}]}, "structures": {"about": "Positions in Å of the reacting groups and the atoms that hold them, with the vacuum along +z. The minima and saddles are r²SCAN+rVV10's. The slab is periodic in its plane, so two bonded atoms may be printed a cell apart.", "the path's start": "Ti58 0.41 -2.07 10.23; N67 0.00 0.00 10.26; Ti79 -1.76 -2.49 12.23; Ti80 -0.01 0.10 12.30; Ti83 0.84 -4.26 12.33; Ti84 2.59 -1.64 12.23; N92 0.41 -2.05 12.39; N93 2.09 0.42 12.36; N94 -0.42 2.09 12.41; N102 -2.09 -0.41 12.36; H106 0.44 -2.23 13.40; Br107 0.07 -0.28 15.21; H108 0.37 -1.82 15.26", "the saddle": "Ti58 0.41 -2.07 10.24; N67 0.00 0.00 10.24; Ti79 -1.76 -2.49 12.25; Ti80 -0.02 0.14 12.30; Ti83 0.86 -4.33 12.37; Ti84 2.59 -1.64 12.25; N92 0.40 -2.00 12.68; N93 2.08 0.42 12.36; N94 -0.42 2.09 12.37; N102 -2.09 -0.41 12.36; H106 0.51 -2.58 13.55; Br107 0.01 -0.05 15.11; H108 0.22 -1.11 13.97", "the path's end": "Ti58 0.41 -2.07 10.12; N67 0.00 -0.01 10.27; Ti79 -1.75 -2.50 12.29; Ti80 -0.04 0.21 12.41; Ti83 0.87 -4.35 12.41; Ti84 2.58 -1.65 12.29; N92 0.41 -2.07 13.15; N93 2.07 0.41 12.36; N94 -0.43 2.11 12.32; N102 -2.08 -0.41 12.36; H106 0.56 -2.80 13.89; Br107 -0.12 0.52 15.00; H108 0.27 -1.34 13.89"}, "run_times": ["search for the lowest product with the learned potential PET-MAD and D3(BJ) (106 atoms): 246 s on 16 vCPUs (AMD EPYC).", "r²SCAN+rVV10 relaxation, with the learned potential PET-MAD choosing the steps, 8 runs (104 to 108 atoms): 102 to 613 s each on 16 vCPUs (AMD EPYC, AMD EPYC 9755, Intel Xeon, Intel Xeon 6975P-C).", "r²SCAN+rVV10 single point, with a search for lower electronic states, 11 runs (104 to 108 atoms): 655 to 2,501 s each on 16 vCPUs (AMD EPYC, AMD EPYC 9755, Intel Xeon, Intel Xeon 6975P-C).", "r²SCAN+rVV10 relaxation of a molecule in the DFT code, with the learned potential PET-MAD choosing the steps (2 atoms): 11 s on 8 vCPUs (AMD EPYC).", "r²SCAN+rVV10 single point of a molecule in the DFT code, with a search for lower electronic states (2 atoms): 13 s on 8 vCPUs (AMD EPYC).", "relaxations with the learned potential PET-MAD and D3(BJ) (106 atoms): 108 s on 8 vCPUs (Intel Xeon).", "search for the step's paths with the learned potential PET-MAD and D3(BJ) (108 atoms): 1,355 s on 16 vCPUs (AMD EPYC).", "starts for a second search with the learned potential PET-MAD and D3(BJ) (108 atoms): 149 s on 8 vCPUs (Intel Xeon).", "searches for saddles and their ends with a learned potential, and not DFT (108 atoms): 28 s on one shared H100.", "single points on a second search's paths with the learned potential PET-MAD and D3(BJ) (108 atoms): 32 s on 4 vCPUs (Intel Xeon).", "r²SCAN+rVV10 search for saddles and their ends in the DFT code, with the learned potential PET-MAD choosing the steps (108 atoms): 1,409 s on 16 vCPUs (AMD EPYC).", "rev-vdW-DF2 single point, with a search for lower electronic states, 2 runs (106 to 108 atoms): 263 to 499 s each on 16 vCPUs (AMD EPYC, Intel Xeon 6975P-C).", "RPBE single point, with a search for lower electronic states, 2 runs (106 to 108 atoms): 496 to 669 s each on 16 vCPUs (AMD EPYC, AMD EPYC 9755).", "rev-vdW-DF2 single point of a molecule in the DFT code, with a search for lower electronic states (2 atoms): 11 s on 8 vCPUs (AMD EPYC).", "RPBE single point of a molecule in the DFT code, with a search for lower electronic states (2 atoms): 6 s on 8 vCPUs (AMD EPYC).", "rev-vdW-DF2 single points on 3 structures in the DFT code, with a search for lower electronic states (108 atoms): 2,195 s on 16 vCPUs (AMD EPYC 9755).", "RPBE single points on 3 structures in the DFT code, with a search for lower electronic states (108 atoms): 1,847 s on 16 vCPUs (AMD EPYC 9755).", "r²SCAN+rVV10 force constants by finite differences in the DFT code, 4 runs (106 to 108 atoms): 4,842 to 7,226 s each on 16 vCPUs (AMD EPYC 9755).", "r²SCAN+rVV10 force constants by finite differences in the DFT code (2 atoms): 19 s on 8 vCPUs (AMD EPYC)."]}